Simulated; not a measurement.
{"formula": "Na2FeCl2F4", "space_group": "C2/m", "property": "effective masses", "method": {"name": "r²SCAN+U without spin–orbit coupling or phonons, as the bare bands' conductivity masses, averaged over each edge's carriers at 300 K", "program": "The DFT code and BoltzTraP2 26.3.1"}, "notes": ["A carrier's mass is the harmonic mean over directions.", "The distance to the next band is the least at one k-point, among the states within 0.1 eV of the edge.", "The moments are held in their order, which a real crystal may have lost at 300 K. Another order, even of nearly the same energy, can halve or double a heavy mass.", "Values are capped at 50 mₑ. A heavier mass is only rough, and the interpolation's noise can make it far too light.", "These masses can depend strongly on the U, and with the same U two codes differed by a quarter in one of our tests. Real carriers in such a crystal may hop as small polarons, which are left out.", "The remaining notes are on the crystal's structure and ground state.", "In our tests on five chlorides and bromides, the gap in r²SCAN with a U was up to 1.5 eV too narrow. We have tested no fluoride, whose gap may be several eV too narrow.", "r²SCAN+U can choose the wrong magnetic order, or give one to a crystal that really has none."], "caution": "Some of these results are doubtful; see the notes after them.", "structure": {"cell": {"a": 6.109, "b": 9.441, "c": 5.289, "beta": 107.73}, "sites": [["Na", "4g", 0, 0.2845, 0], ["Fe", "2c", 0, 0, 0.5], ["Cl", "4i", 0.3217, 0, 0.2938], ["F", "8j", 0.1484, 0.1425, 0.7481]], "relaxed_in": "r²SCAN+U (U = 2.5 eV on Fe)", "starting_structure": "a calculated one, made by putting other elements into a structure from the Materials Project or the Crystallography Open Database and relaxing it with the learned potential PET-OMat"}, "values": {"electron_mass_mₑ": 25, "electron_masses_by_direction_mₑ": {"at 2° from a": 9.7, "at 2° from the normal to the ab plane": "over 50", "along b": "over 50"}, "electron_density_of_states_mass_mₑ": 20, "effective_density_of_conduction_states_at_300_K_per_cm3": 2.3e+21, "distance_to_the_next_conduction_band_of_its_spin_eV": 1.4, "hole_mass_mₑ": 8.2, "hole_masses_by_direction_mₑ": {"at 18° from [101]": 3.5, "at 9° from [10−1]": 12, "along b": "over 50"}, "hole_density_of_states_mass_mₑ": 12, "effective_density_of_valence_states_at_300_K_per_cm3": 1e+21, "distance_to_the_next_valence_band_of_its_spin_eV": 0.31}, "ground_state": {"method": "r²SCAN+U", "program": "dft", "energy_above_hull_meV_per_atom": 123, "magnetic_order": "antiferromagnetic"}, "notes_on_the_results": {"notes": ["Electrons: 9.69 mₑ at 2° from a, 69 at 2° from the normal to the ab plane and 660 along b, with a harmonic mean of 25.2. Their density-of-states mass, with all bands and valleys, is 20.1 mₑ. At the edge's own wavevector, the next band of its spin lies 1.50 eV higher. Among the states within 0.1 eV of the edge, that vertical distance falls to about 1.40 eV.", "Holes: 3.55 mₑ at 18° from [101], 12.4 at 9° from [10−1] and 610 along b, with a harmonic mean of 8.24. Their density-of-states mass, with all bands and valleys, is 11.8 mₑ. At the edge's own wavevector, the next band of its spin lies 0.46 eV lower. Among the states within 0.1 eV of the edge, that vertical distance falls to about 0.31 eV.", "The gap of these bands, 1.40 eV, is well under HSE06's, 2.41, but HSE06 can overstate the gaps of such compounds, so either may be the nearer.", "The magnetic cell is twice as large as the crystal's primitive cell. That folds the bands, so the next band can be the same one, brought from another wavevector."], "on_the_method": {"known_error": "We have no test on magnets or on bands as narrow as its electrons' and holes', whose masses depend strongly on the functional and the U, and whose real carriers often hop as small polarons."}}, "run_times": {"this_property": ["r²SCAN+U single point with band energies, 5 runs (18 atoms, 135 k-points, spin-polarised): from 12 s (bands at 1 k-point) to 1.7 min (bands at 320 k-points) on 16 vCPUs (Intel Xeon), summing to 5.2 min.", "BoltzTraP2, band interpolation and Boltzmann transport (18 atoms, 6 bands, 310 irreducible k-points): 3 s on 4 vCPUs (AMD EPYC).", "Together these used 83 vCPU-minutes."]}}